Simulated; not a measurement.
{"material": "amorphous SiO₂/largely crystalline HfO₂ with an oxide layer of 50% Dy and 50% Sm", "family": "dipole layers between amorphous silica and largely crystalline hafnia", "design": {"dopant": "Dy", "codopant": "Sm", "share": 50}, "added_cations_1e14_per_cm2": {"Dy": 3.63, "Sm": 3.63}, "method": "Learned potentials made this structure. NEP89 quenched the two films, and PET-MAD relaxed them, and then, with every mass set to 25 u, melted the middle of the stack at 5000 K, held it at 3200 K for 4.5 ps, cooled it to 1400 K in 9 ps and then to 100 K, and relaxed it. r²SCAN in our DFT code at 500 eV (PAW, Γ point, dipole correction) then relaxed it for up to 12 steps, towards 0.12 eV/Å. Atoms tagged 0 stayed where the potentials put them, and those tagged 2 moved as one body. The undoped stacks' and crystalline oxides' values were calculated beforehand in our DFT code, with the same PAW files. A threshold shift is the vacuum step of a blank, which is the same stack with a layer of HfO₂, less this stack's. The learned potential is poor for open 4f shells, so it melted Y in place of Dy, and only the DFT relaxation tells the two apart. There Dy is trivalent, with its 4f electrons held in the core, so their levels are left out of the gap. The learned potential is poor for open 4f shells, so it melted Y in place of Sm, and only the DFT relaxation tells the two apart. There Sm is trivalent, with its 4f electrons held in the core, so their levels are left out of the gap.", "check_against_measurements": "This method missed its check: for six elements, differences between mean shifts were 0.32 V off, where 0.25 was allowed and predicting no change gives 0.44. That supports a large change's direction, and not its size. The other quantities are unchecked. Measured with Dy alone, in other stacks: about −0.25 V from a 1 nm cap, of which an unknown share reached the interface (Van Elshocht et al., Journal of Vacuum Science and Technology B 27, 209, 2009). No measured shift was compared for Sm.", "limits": "There is no silicon channel, gate metal or fixed charge, and the layer was put at the interface by hand. The potentials have no explicit long-range electrostatics. PET-MAD's energies favour large dipoles more than r²SCAN's do, so it probably exaggerates differences between layers. The slab's free faces can set its gap. The melt's height is fixed by an assumed volume for each oxide, which the added thickness mostly repeats.", "note": "This is one small glass. Its step scatters from glass to glass by 0.6 to 1.2 V, depending on the layer, so only the mean of many is a prediction. A state's shares are as our DFT code divides it among the atoms, and another division would give other shares.", "caution": "Some of these results are doubtful; see the notes after them.", "zero_of_the_shifts": "The blank only adds HfO₂ to HfO₂, which should shift nothing, yet its vacuum step lies 0.26 ± 0.05 V from that of the stack with no layer, for an unknown cause. So the zero of these shifts is unsure by about that much, and those from the blank were mostly more negative than the measured ones.", "threshold_shift_of_all_cells_V": {"mean": -0.524, "standard_error": 0.077, "cells": 128, "mean_from_the_stack_with_no_layer": -0.259}, "r2SCAN": {"vacuum_step_hafnia_less_silica_eV": 0.481, "slab_gap_eV": 3.154, "highest_filled_state_shares": {"O": 0.96, "Si": 0.0, "Hf": 0.04, "Dy": 0.0, "Sm": 0.0}, "lowest_empty_state_shares": {"O": 0.61, "Si": 0.34, "Hf": 0.01, "Dy": 0.01, "Sm": 0.03}, "threshold_shift_V": -2.126, "largest_force_left_eV_per_angstrom": 0.972, "dopants": {"Dy": {"effective_coordination_number": 5.28, "oxygen_bond_angstrom": 2.263, "share_of_its_oxygens_on_Si": 0.37, "share_of_its_oxygens_on_Hf": 0.74}, "Sm": {"effective_coordination_number": 5.33, "oxygen_bond_angstrom": 2.362, "share_of_its_oxygens_on_Si": 0.35, "share_of_its_oxygens_on_Hf": 0.7}}, "Si_O_Si_bridges": 40, "oxygens_on_one_Si": 15, "O_O_bonds": 0}, "structure_from_the_learned_potentials": {"cell_angstrom": [10.5, 10.5, 29.0], "elements": "O Si Si O O Si Si O O Si O O Si O O O O O Si O O O O O O O O O Si O O Si O O O Si Si O O O Si O O O Si O O Si O O Si Si Si O Si O O O O Si O O Si Si Si O Si Si O O O O O O Hf O Hf Hf O O O O Hf Hf O Hf O O O O O O Hf Hf O O Hf Hf O O Hf O O Hf Hf O O O O Hf Hf O O Hf O O Hf O O O O O Hf O O Hf O Hf O Hf O O O O Hf O O O Hf O O O O Hf O O O Dy O Dy O Dy Sm O O O O O Sm Sm Dy Sm O O", "tags": "01110100000101101000111101010101000000001111011110100011100101011101100111221122212122111222121122112212222111121121112212121211122222121122112111111111111111111111", "positions_angstrom": [[0.079, 10.281, 7.578], [9.051, 4.382, 12.372], [6.957, 5.784, 10.707], [1.232, 3.562, 9.758], [1.404, 2.57, 7.374], [6.572, 3.259, 8.998], [5.028, 10.358, 6.942], [2.867, 2.865, 5.264], [10.083, 4.404, 7.597], [9.795, 4.608, 5.986], [2.537, 8.238, 8.346], [7.609, 2.356, 9.805], [1.362, 2.436, 5.752], [9.24, 9.025, 11.829], [4.6, 0.425, 10.879], [9.0, 10.304, 5.419], [7.848, 7.103, 10.467], [5.268, 10.115, 8.521], [1.043, 3.939, 8.174], [8.203, 4.44, 5.635], [8.902, 9.134, 9.221], [5.516, 6.15, 11.391], [9.507, 3.505, 11.082], [0.87, 7.647, 10.464], [4.459, 1.349, 6.638], [3.268, 8.28, 15.259], [0.972, 0.906, 5.362], [4.457, 8.283, 10.3], [0.024, 10.211, 5.94], [1.365, 4.042, 12.449], [4.045, 9.175, 6.409], [4.711, 2.053, 10.937], [6.815, 3.069, 7.418], [0.403, 8.743, 5.419], [2.076, 5.134, 7.779], [9.358, 0.05, 8.63], [3.682, 5.298, 8.001], [0.218, 3.483, 5.225], [10.279, 6.094, 5.536], [7.656, 1.917, 5.299], [4.092, 6.766, 10.799], [1.884, 5.684, 14.466], [7.529, 4.983, 11.988], [3.254, 2.726, 11.218], [0.621, 7.326, 6.159], [3.828, 5.7, 9.567], [5.713, 2.562, 12.084], [5.27, 9.681, 10.092], [6.777, 9.475, 10.691], [2.228, 7.192, 5.948], [2.386, 9.663, 14.956], [4.264, 2.882, 6.11], [7.805, 0.562, 6.164], [8.265, 0.832, 7.709], [8.884, 2.052, 10.698], [5.149, 2.668, 9.483], [6.778, 4.844, 9.406], [6.435, 10.212, 6.16], [4.238, 3.925, 7.367], [1.724, 4.096, 14.076], [4.31, 6.599, 7.247], [5.66, 2.892, 14.683], [3.308, 7.849, 6.957], [1.634, 2.937, 11.258], [1.143, 7.779, 8.968], [9.827, 1.077, 9.774], [7.058, 3.302, 5.847], [8.206, 8.689, 10.63], [3.074, 6.617, 11.994], [5.545, 3.432, 5.23], [0.199, 7.421, 7.744], [8.596, 1.2, 12.023], [9.772, 7.186, 20.122], [1.285, 9.833, 16.126], [4.146, 3.863, 22.249], [0.264, 3.865, 23.723], [5.638, 9.23, 19.658], [0.338, 5.472, 19.539], [5.561, 5.618, 21.766], [3.032, 5.612, 21.961], [2.706, 0.361, 23.771], [3.504, 4.14, 16.678], [6.81, 2.112, 23.349], [8.08, 6.809, 17.676], [8.283, 5.613, 21.961], [6.81, 9.111, 23.349], [1.872, 1.662, 19.495], [9.261, 8.595, 17.872], [8.287, 5.302, 16.023], [7.955, 7.361, 23.773], [5.515, 3.866, 23.721], [5.559, 2.115, 21.764], [6.48, 4.236, 16.198], [1.561, 9.11, 23.351], [3.077, 1.668, 17.371], [9.654, 3.909, 20.169], [1.56, 5.611, 23.352], [4.147, 7.363, 22.25], [9.946, 7.732, 14.514], [7.433, 7.794, 15.995], [1.56, 2.112, 23.349], [0.265, 0.365, 23.722], [4.17, 0.153, 20.133], [9.398, 3.862, 22.249], [9.397, 7.364, 22.249], [0.264, 7.367, 23.725], [0.31, 2.116, 21.766], [9.187, 1.87, 17.965], [9.636, 0.324, 20.134], [7.224, 1.281, 17.469], [5.131, 5.977, 19.168], [3.033, 9.112, 21.961], [6.712, 5.153, 18.04], [4.001, 2.247, 15.691], [7.956, 0.361, 23.772], [2.151, 5.672, 18.632], [10.361, 0.087, 12.635], [4.179, 4.198, 19.751], [2.705, 7.359, 23.774], [3.032, 2.114, 21.96], [6.932, 0.038, 18.972], [8.282, 9.113, 21.961], [2.894, 0.077, 18.638], [2.706, 3.862, 23.775], [9.819, 5.759, 17.881], [9.396, 0.363, 22.248], [5.614, 2.484, 17.204], [2.831, 3.443, 18.476], [0.756, 3.377, 15.107], [4.146, 0.363, 22.248], [5.514, 0.367, 23.722], [0.312, 5.617, 21.767], [8.283, 2.114, 21.959], [5.514, 7.366, 23.724], [10.268, 9.032, 19.559], [0.311, 9.116, 21.765], [4.644, 6.747, 17.316], [0.801, 3.604, 18.327], [6.811, 5.611, 23.351], [5.561, 9.116, 21.766], [4.352, 7.518, 20.122], [4.529, 9.539, 17.88], [7.956, 3.861, 23.774], [10.42, 2.125, 19.597], [8.691, 3.556, 13.675], [1.496, 9.503, 13.5], [0.944, 1.558, 11.774], [4.962, 4.362, 13.129], [6.722, 7.54, 19.028], [5.353, 8.658, 16.168], [6.013, 5.516, 14.623], [7.563, 1.72, 14.032], [2.726, 6.3, 16.557], [3.523, 0.374, 14.954], [9.797, 5.766, 12.698], [3.203, 3.38, 14.12], [7.879, 2.768, 16.016], [9.487, 0.45, 14.309], [8.16, 6.467, 14.281], [1.038, 7.123, 12.91], [9.792, 3.706, 16.619], [9.635, 9.349, 15.838], [6.997, 0.115, 15.882], [1.56, 9.153, 18.907]]}, "structure_after_r2SCAN": {"cell_angstrom": [10.5, 10.5, 29.0], "elements": "O Si Si O O Si Si O O Si O O Si O O O O O Si O O O O O O O O O Si O O Si O O O Si Si O O O Si O O O Si O O Si O O Si Si Si O Si O O O O Si O O Si Si Si O Si Si O O O O O O Hf O Hf Hf O O O O Hf Hf O Hf O O O O O O Hf Hf O O Hf Hf O O Hf O O Hf Hf O O O O Hf Hf O O Hf O O Hf O O O O O Hf O O Hf O Hf O Hf O O O O Hf O O O Hf O O O O Hf O O O Dy O Dy O Dy Sm O O O O O Sm Sm Dy Sm O O", "tags": "01110100000101101000111101010101000000001111011110100011100101011101100111221122212122111222121122112212222111121121112212121211122222121122112111111111111111111111", "positions_angstrom": [[0.079, 10.281, 7.578], [9.116, 4.41, 12.351], [7.018, 5.775, 10.676], [1.233, 3.584, 9.737], [1.404, 2.57, 7.374], [6.561, 3.263, 8.992], [5.028, 10.358, 6.942], [2.867, 2.865, 5.264], [10.083, 4.404, 7.597], [9.795, 4.608, 5.986], [2.537, 8.238, 8.346], [7.63, 2.377, 9.749], [1.362, 2.436, 5.752], [9.148, 9.051, 11.835], [4.571, 0.421, 10.865], [9.0, 10.304, 5.419], [7.91, 7.08, 10.397], [5.268, 10.115, 8.521], [1.043, 3.939, 8.174], [8.203, 4.44, 5.635], [8.88, 9.144, 9.207], [5.594, 6.194, 11.34], [9.521, 3.528, 11.044], [0.907, 7.689, 10.482], [4.459, 1.349, 6.638], [3.064, 8.13, 14.823], [0.972, 0.906, 5.362], [4.386, 8.279, 10.314], [0.024, 10.211, 5.94], [1.341, 4.058, 12.391], [4.045, 9.175, 6.409], [4.704, 2.051, 10.909], [6.815, 3.069, 7.418], [0.403, 8.743, 5.419], [2.076, 5.134, 7.779], [9.358, 0.05, 8.63], [3.682, 5.298, 8.001], [0.218, 3.483, 5.225], [10.279, 6.094, 5.536], [7.656, 1.917, 5.299], [4.133, 6.736, 10.806], [1.572, 5.462, 14.652], [7.563, 4.958, 11.955], [3.258, 2.75, 11.167], [0.621, 7.326, 6.159], [3.846, 5.684, 9.564], [5.72, 2.588, 12.022], [5.226, 9.663, 10.09], [6.724, 9.403, 10.669], [2.228, 7.192, 5.948], [2.379, 9.635, 14.767], [4.264, 2.882, 6.11], [7.805, 0.562, 6.164], [8.265, 0.832, 7.709], [8.894, 2.086, 10.655], [5.145, 2.637, 9.439], [6.774, 4.846, 9.373], [6.435, 10.212, 6.16], [4.238, 3.925, 7.367], [1.662, 3.95, 14.028], [4.31, 6.599, 7.247], [5.584, 2.997, 14.568], [3.308, 7.849, 6.957], [1.636, 2.951, 11.224], [1.141, 7.789, 8.978], [9.839, 1.094, 9.744], [7.058, 3.302, 5.847], [8.184, 8.676, 10.612], [3.199, 6.457, 12.043], [5.545, 3.432, 5.23], [0.199, 7.421, 7.744], [8.526, 1.23, 11.941], [9.416, 6.587, 19.659], [1.46, 9.826, 16.119], [3.886, 3.242, 21.862], [0.004, 3.245, 23.336], [5.367, 8.703, 19.224], [0.021, 4.766, 19.269], [5.301, 4.997, 21.379], [2.772, 4.992, 21.574], [2.446, -0.259, 23.385], [2.86, 3.618, 16.618], [6.55, 1.492, 22.962], [8.163, 6.566, 17.58], [8.023, 4.993, 21.574], [6.55, 8.491, 22.963], [1.48, 0.826, 18.96], [9.23, 8.29, 17.671], [8.214, 5.216, 15.907], [7.695, 6.741, 23.386], [5.255, 3.245, 23.334], [5.299, 1.495, 21.377], [6.355, 4.219, 16.16], [1.301, 8.49, 22.964], [3.309, 1.159, 17.254], [9.271, 3.246, 19.772], [1.3, 4.991, 22.965], [3.887, 6.743, 21.864], [9.876, 7.854, 14.523], [7.286, 7.634, 16.018], [1.3, 1.492, 22.962], [0.005, -0.255, 23.336], [3.814, -0.523, 19.693], [9.138, 3.242, 21.862], [9.137, 6.744, 21.863], [0.004, 6.747, 23.338], [0.05, 1.496, 21.379], [9.061, 1.149, 17.464], [9.442, -0.36, 19.753], [6.99, 1.055, 17.182], [5.187, 5.274, 19.121], [2.773, 8.491, 21.574], [6.928, 4.703, 18.091], [3.894, 2.159, 15.562], [7.696, -0.259, 23.385], [1.944, 4.903, 18.868], [10.314, 0.15, 12.567], [4.092, 3.516, 19.489], [2.445, 6.739, 23.387], [2.772, 1.494, 21.573], [6.52, -0.353, 18.476], [8.022, 8.493, 21.574], [2.662, -0.616, 18.031], [2.446, 3.242, 23.388], [10.178, 5.504, 17.404], [9.136, -0.257, 21.861], [5.471, 2.454, 16.982], [2.594, 2.748, 18.35], [0.777, 2.901, 14.822], [3.886, -0.257, 21.862], [5.254, -0.253, 23.335], [0.052, 4.997, 21.38], [8.023, 1.494, 21.572], [5.254, 6.746, 23.338], [10.32, 8.391, 19.302], [0.051, 8.496, 21.378], [4.517, 5.665, 17.11], [0.53, 3.013, 18.067], [6.551, 4.991, 22.964], [5.301, 8.496, 21.38], [4.188, 6.841, 19.754], [4.241, 8.651, 17.46], [7.696, 3.241, 23.387], [10.109, 1.456, 19.184], [8.795, 3.617, 13.695], [1.367, 9.567, 13.414], [0.944, 1.568, 11.689], [4.892, 4.42, 13.043], [6.577, 7.105, 18.739], [5.071, 7.406, 15.868], [5.802, 5.692, 14.606], [7.47, 1.764, 13.912], [2.111, 5.966, 16.943], [3.401, 0.402, 14.624], [9.83, 5.817, 12.611], [3.211, 3.451, 13.998], [7.749, 2.706, 15.933], [9.54, 0.666, 14.21], [8.13, 6.546, 14.172], [1.148, 7.142, 13.1], [9.751, 3.431, 16.202], [9.486, 9.58, 15.844], [7.114, 0.148, 15.478], [1.518, 8.175, 18.359]]}, "notes_on_the_results": {"known_limit": "Where our DFT code holds a lanthanide's 4f shell in the core, it uses pslibrary's PAW files with an added f projector. That projector was set by agreement with VASP, so a repeat in VASP isn't wholly independent. "}, "run_times": ["melt and quench of 2 cells with the learned potential PET-MAD, 64 runs (164 atoms): 3,714 to 6,602 s each on 4 vCPUs (AMD EPYC).", "r²SCAN relaxation in our DFT code, 128 runs (164 atoms): 125 to 1,239 s each on 16 vCPUs (AMD EPYC, Intel Xeon).", "HSE06 single point in our DFT code, 4 runs (164 atoms): 522 to 854 s each on 16 vCPUs (AMD EPYC, Intel Xeon)."]}